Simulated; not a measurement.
{"formula": "Tl2TeBr6", "space_group": "P4/mnc", "property": "an insulator's quasiparticle gap, as photoemission measures it", "method": {"name": "a repeat of G₀W₀, starting from the crystal as relaxed in r²SCAN+rVV10", "program": "VASP 6.6.1", "settings": {"start": "r²SCAN"}, "as_run": ["G₀W₀ was repeated only on a coarser k-mesh and with the smaller bases, with no estimate of the repeat's own error. The corrections for finer meshes and for the largest basis are our DFT code's in both results, and are unchecked."], "by_quantity": ["band gap, least direct gap: G₀W₀ from r²SCAN"], "the_first_calculation_in_general": "One step of many-body perturbation theory corrects a starting functional's band edges for screened exchange and correlation. Excitons, phonons and spin–orbit coupling, which usually lower absorption edges, are left out. Started from r²SCAN it averaged 0.1 eV above 24 simple solids' measured gaps, and started from HSE06 0.3, scattering by 0.2. From r²SCAN, shallow filled d levels left gaps too narrow, by 1.4 eV in CuCl and 0.5 in ZnO, probably partly because our basis is incomplete. Our DFT code calculates the quasiparticle levels. Our own scripts extrapolate them in plane waves and k-points, interpolate the corrections onto the crystal's denser bands, and for heavy atoms may estimate spin–orbit coupling from its effect in r²SCAN."}, "caution": "Some of these results are doubtful; see the notes after them.", "structure": {"cell": {"a": 7.28, "c": 10.987}, "sites": [["Tl", "4d", 0, 0.5, 0.25], ["Te", "2a", 0, 0, 0], ["Br", "4e", 0, 0, 0.2476], ["Br", "8h", 0.2052, 0.3097, 0]], "relaxed_in": "r²SCAN+rVV10", "starting_structure": "a measured one from the Crystallography Open Database"}, "values": {"band_gap_by_G₀W₀_from_r²SCAN_in_eV": 3.27, "least_direct_gap_by_G₀W₀_from_r²SCAN_in_eV": 3.5, "excess_of_the_least_direct_gap_over_the_band_gap_by_G₀W₀_from_r²SCAN_in_eV": 0.22}, "notes_on_the_results": {"notes": ["VASP repeated G₀W₀ from r²SCAN on the ground state's structure, with its own PAW files, on 2 k-points. A band edge lies off that mesh, so the two codes are taken to differ there as they do on it. VASP also repeated the runs that extrapolate the basis, up to a cutoff of 165 eV in the screening, on a coarse mesh. The corrections for finer meshes and higher cutoffs are our DFT code's.", "Band gap by G₀W₀: 3.27 eV with VASP's runs in place of those of our DFT code, against 3.24 from our DFT code alone. The least direct gap is 3.50 eV, against 3.46.", "G₀W₀ was repeated only on a coarser k-mesh and with the smaller bases, with no estimate of the repeat's own error. The corrections for finer meshes and for the largest basis are our DFT code's in both results, and are unchecked."]}, "run_times": {"this_calculation": ["VASP, G₀W₀@r²SCAN quasiparticle energies with their ground state, 3 runs (18 atoms, 2 k-points): from 26 min (1,620 bands, 105 eV screening cutoff) to 70 min (3,000 bands, 165 eV screening cutoff) on 60 vCPUs (AMD EPYC), summing to 2.1 h."]}}